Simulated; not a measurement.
{"series": "Films of Ti2SnC (space group P6_3/mmc) with diffuse faces", "what_changes": "the face and the current's direction", "about": "These values are gathered from the members' own records, and the series may have further members that aren't given here. A pair of members is compared in the methods that have both. The methods disagree on it if two put it in opposite orders, each by more than any stated margin, and it's otherwise too close to tell if one is within that margin. Signs are counted likewise. A percentage is null where the mean size is within the margin. Agreement between methods doesn't show that they're right.", "quantities": [{"quantity": "the resistivity at 10 nm and 295 K, in µΩ cm", "methods_and_checks": ["Plane-wave PAW DFT, on perfect crystals, each at its functional's own 0 K lattice. Each film or square line is a flawless single crystal at 295 K, with the bulk's bands, and with walls that are assumed to scatter every electron diffusely. Grain boundaries, liners, surface states and confinement are left out, so the narrowest widths only show that model's limit. It's solved in the relaxation-time approximation, in which each state takes the transport time of the nearest patch of the Fermi surface in the bulk's full Boltzmann solution for scattering by phonons. A mean is over 192 evenly spread orientations, as for long grains in series. This model passed its lab check on elemental metals' films. With diffuse faces the main method differed from 16 measured rises in resistivity of thin single-crystal films, of 6 elemental metals and nearly all from one laboratory, by 39% on average (12 too low), where our limit for passing is 50%, and gave about half of the one magnet's. It differed from 12 less certain values by a factor of 1.5 on average. An earlier study of this model missed a stricter limit on more films. Lines are unchecked. No compound has a firm check. The indices count a conventional cell whose a, b and c are 3.16, 3.16 and 13.73 Å."], "members": [{"member": "(0001), with the current along [11-20]", "r²SCAN": 13.2, "PBEsol": 12.9, "RPBE": 14.3, "r²SCAN with spin–orbit coupling": 13.1}, {"member": "(0001), with the current at right angles to [11-20]", "r²SCAN": 13.2, "PBEsol": 12.9, "RPBE": 14.3, "r²SCAN with spin–orbit coupling": 13.1}, {"member": "(10-10), with the current along [-12-10]", "r²SCAN": 16.0, "PBEsol": 15.7, "RPBE": 17.3, "r²SCAN with spin–orbit coupling": 16.1}, {"member": "(10-10), with the current at right angles to [-12-10]", "r²SCAN": 34.9, "PBEsol": 31.1, "RPBE": 39.3, "r²SCAN with spin–orbit coupling": 36.5}, {"member": "(11-20), with the current along [1-100]", "r²SCAN": 16.6, "PBEsol": 16.3, "RPBE": 17.8, "r²SCAN with spin–orbit coupling": 16.7}, {"member": "(11-20), with the current at right angles to [1-100]", "r²SCAN": 35.8, "PBEsol": 31.9, "RPBE": 40.2, "r²SCAN with spin–orbit coupling": 37.5}, {"member": "(10-11), with the current along [-12-10]", "r²SCAN": 16.1, "PBEsol": 15.7, "RPBE": 17.3, "r²SCAN with spin–orbit coupling": 16.2}, {"member": "(10-11), with the current at right angles to [-12-10]", "r²SCAN": 37.7, "PBEsol": 34.2, "RPBE": 42.1, "r²SCAN with spin–orbit coupling": 39.6}], "agreement": {"margin": 0.2, "all methods": {"on_each_member's_sign": {"agree": 8, "disagree": 0}, "on_each_pair's_order": {"agree": 26, "disagree": 0, "too_close_to_tell": 2}}, "PBEsol against r²SCAN": {"on_each_member's_sign": {"agree": 8, "disagree": 0}, "on_each_pair's_order": {"agree": 26, "disagree": 0, "too_close_to_tell": 2}, "mean_difference": -1.6, "mean_absolute_difference_as_percent_of_the_mean_size": 7.0, "mean_absolute_difference_in_changes_between_members_as_percent_of_their_mean_size": 15.3}, "RPBE against r²SCAN": {"on_each_member's_sign": {"agree": 8, "disagree": 0}, "on_each_pair's_order": {"agree": 26, "disagree": 0, "too_close_to_tell": 2}, "mean_difference": 2.39, "mean_absolute_difference_as_percent_of_the_mean_size": 10.4, "mean_absolute_difference_in_changes_between_members_as_percent_of_their_mean_size": 14.4}, "r²SCAN with spin–orbit coupling against r²SCAN": {"on_each_member's_sign": {"agree": 8, "disagree": 0}, "on_each_pair's_order": {"agree": 26, "disagree": 0, "too_close_to_tell": 2}, "mean_difference": 0.663, "mean_absolute_difference_as_percent_of_the_mean_size": 3.1, "mean_absolute_difference_in_changes_between_members_as_percent_of_their_mean_size": 8.0}}}]}